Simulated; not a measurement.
{"material": "ZrO2 with In on 6.25% of the cation sites and compensating vacancies on 1.56% of the O sites, as a (001) film at +2% biaxial strain", "series": ["ZrO2 with 2 X on cation sites and 1 anion vacancy, in a cell of 32 formula units, as a (001) film at +2% strain: the element X changes", "Fluorite oxides with 2 In on cation sites and 1 anion vacancy, in a cell of 32 formula units, as a (001) film at +2% strain: the host changes", "ZrO2 with 2 In on cation sites and 1 anion vacancy, in a cell of 32 formula units, as a (001) film: the strain changes"], "method": "Plane-wave PAW DFT in our DFT code, with static nuclei, in a neutral periodic cell of 32 formula units, Zr30In2O63. Structures were searched with the learned potential PET-MAD, which also proposed the steps, and relaxed on r²SCAN+rVV10's forces at the k-point (¼, ¼, ¼). Values in r²SCAN, PBEsol and LDA are each relaxed again in that functional, on its own lattice, and HSE06's are single points on the r²SCAN+rVV10 structures. Energies, gaps and charges are taken on four k-points that include Γ, after a search for lower electronic states, which also tries spin in the main method, and in the others if the gap is narrow. A gap is between the last filled and the first empty level there, a defect's included. The smooth cutoff is centred at 570 eV, or 510 eV in HSE06. The film is a bulk cell with no surfaces, whose plane is held at this strain from the same composition's stress-free polar phase (positive is tensile). It can stretch and shear out of that plane. The polar phase's long axis is a, its polar and spacer layers alternate along b, and its polar axis is c. Space groups are those of the pure oxides. Each phase was tested for a plateau by relaxing its atoms further, towards 0.001 eV/Å, and then its cell if they moved, and any fall of over 0.5 meV per formula unit was kept. The cations are in one fixed quasi-random arrangement. Coordinations are Hoppe's effective ones, with their weighted bond lengths. PET-MAD tried each compensating vacancy or guest anion on each site in turn, separately in each stress-free phase. The search for the tetragonal phase leans against forms in which Hf and Zr lose their eighth bond, and of two searches for a sevenfold phase, one that keeps it whole is preferred to one that half collapses. Each rival phase is clamped to the same plane, in the lowest of the orientations that fit it best. The polar phase has the film's named orientation, and is listed again in its own lowest one, which is the fair match for its rivals. Lattices are in the first one's axes. The orientations that are tried follow the pure phase's shape and symmetry, so with dopants or vacancies an untried one can lie lower. The other methods keep the main one's orientations, which needn't be their lowest, as the functionals differ in how far they favour a denser one. A phase that wasn't found may last in an orientation that fits less well. Two cells' levels are lined up by the mean electrostatic potential at their O atoms. There is no vibrational, surface or interface energy.", "known_errors": ["The checks against measurements give mean differences, for r²SCAN+rVV10 unless another method is named. Our marks were set beforehand. A value's is in brackets, and changes between compositions or stresses have to be within 50% of their size, with 80% going the right way.", "The polar phase's lattice constants, against measured ones of HfO2 with Ce, Y or Zr and of ZrO2: 0.6% off on 16 values (mark 1%). This met our marks.", "The HSE06 gap, against a film of Hf0.5Zr0.5O2: 6% too high on 1 value (mark 10%). This met our marks.", "The tetragonal phase's energy over the monoclinic's at 0 K, against the heats of that change in hot HfO2 and ZrO2: 28% too high on 2 values (mark 30%); the change is 98% off. This missed our marks.", "Whether the dopants with which one lab found a high remanent polarisation (Y, La, Sr, Ba, Nd, Sm and Er) favour polar over monoclinic HfO2, at 6.25%, more than those with a low one (Al, Ga, In, Mg, Co and Ni): 42 of 42 pairs go the right way. This met our marks. The order within either group wasn't tested.", "Which way HfO2's phases move with more Y, Sr, Ba, Mg or Ce, against experiment: 5 of 6 go the right way. This met our marks. The wrong one is Mg's.", "Other dopants weren't checked, nor the effects of vacancies or strain.", "VASP's r²SCAN+rVV10 differs by 6% on 23 energies (of 36 meV per formula unit on average).", "In undoped crystals, on 33 energies (of 47 meV per formula unit on average), the differences from the RPA are 6% for r²SCAN+rVV10, 33% for r²SCAN, 13% for PBEsol, 35% for LDA and 50% for HSE06.", "A doped cell's stress-free phases are searched twice, the second time harder. So a lower form may remain.", "Another quasi-random arrangement of the dopants changed 84 energies between phases by 24% on average, and 28 meV per formula unit at most."], "energy_over_the_polar_phase_meV_per_formula_unit": {"monoclinic (P2₁/c)": {"r²SCAN+rVV10": -63.3, "r²SCAN": -78.9, "PBEsol": -79.0, "LDA": -67.8, "HSE06": -96.2, "methods_agree_on_the_sign": "yes"}, "antipolar orthorhombic (Pbca)": {"r²SCAN+rVV10": -19.7, "r²SCAN": -13.2, "PBEsol": -17.3, "LDA": -21.5, "HSE06": -9.6, "methods_agree_on_the_sign": "yes"}, "best-oriented polar": {"r²SCAN+rVV10": -13.0, "r²SCAN": -12.9, "PBEsol": -12.0, "LDA": -11.7, "HSE06": -13.8, "methods_agree_on_the_sign": "yes"}}, "lowest_of_these": {"r²SCAN+rVV10": "monoclinic", "r²SCAN": "monoclinic", "PBEsol": "monoclinic", "LDA": "monoclinic", "HSE06": "monoclinic", "note": "In r²SCAN+rVV10 a cell that isn't counted as its phase lies lower still: the tetragonal start's end."}, "changes": {"from": "ZrO2 with In on 6.25% of the cation sites and compensating vacancies on 1.56% of the O sites, as a (001) film at 0% biaxial strain", "the monoclinic (P2₁/c) phase's energy over that of the polar phase in the film's named orientation, in meV per formula unit": {"r²SCAN+rVV10": -35.6, "r²SCAN": -38.2, "PBEsol": -36.1, "LDA": -36.5, "HSE06": -45.7, "methods_agree_on_the_sign": "yes"}, "the antipolar orthorhombic (Pbca) phase's energy over that of the polar phase in the film's named orientation, in meV per formula unit": {"r²SCAN+rVV10": -10.1, "r²SCAN": -7.5, "PBEsol": -9.8, "LDA": -11.6, "HSE06": -6.5, "methods_agree_on_the_sign": "yes"}, "the best-oriented polar phase's energy over that of the polar phase in the film's named orientation, in meV per formula unit": {"r²SCAN+rVV10": -13.0, "r²SCAN": -12.9, "PBEsol": -12.0, "LDA": -11.7, "HSE06": -13.8, "methods_agree_on_the_sign": "yes"}, "the polar phase's gap, in eV": {"r²SCAN+rVV10": -0.04, "r²SCAN": -0.03, "PBEsol": -0.04, "LDA": -0.04, "HSE06": -0.04, "methods_agree_on_the_sign": "too close to tell"}, "the polar phase's last filled and first empty levels, in eV": {"HSE06": [-0.03, -0.07]}}, "phases": {"polar orthorhombic (Pca2₁)": {"search": "PET-MAD relaxed 17 starts, of which 17 kept this phase, and r²SCAN+rVV10 refined 1.", "r²SCAN+rVV10": {"a_b_c_A": [5.375, 5.17, 5.041], "angles_deg": [90.3, 89.9, 90.0], "volume_per_cation_site_A3": 35.02, "by_element": {"In": {"coordination": 6.1, "bond_A": 2.203, "bader_charge_e": 1.99}, "Zr": {"coordination": 6.5, "bond_A": 2.154, "bader_charge_e": 2.69}, "O": {"coordination": 3.3, "bond_A": 2.156, "bader_charge_e": -1.34}}, "mean_anion_shifts_from_fluorite_A": {"tetragonal_along_a": 0.368, "polar_along_c": 0.245, "antipolar_along_c": 0.246}, "mean_stress_in_the_plane_GPa": 7.7, "rms_shift_from_the_pure_phase_A": 0.1}, "r²SCAN": {"a_b_c_A": [5.391, 5.182, 5.057], "angles_deg": [90.3, 89.9, 90.0]}, "PBEsol": {"a_b_c_A": [5.362, 5.161, 5.027], "angles_deg": [90.3, 89.9, 90.0]}, "LDA": {"a_b_c_A": [5.316, 5.125, 4.983], "angles_deg": [90.3, 89.9, 90.0]}, "gap_eV": {"r²SCAN+rVV10": 3.81, "r²SCAN": 3.87, "PBEsol": 3.38, "LDA": 3.37, "HSE06": 4.92}, "lowest_sites_found": [{"what": "anion vacancy", "bonded_sites": ["In", "Zr", "Zr"], "nearest_dopant_A": 2.2}]}, "monoclinic (P2₁/c)": {"search": "PET-MAD relaxed 20 starts, of which 20 kept this phase, and r²SCAN+rVV10 refined 2.", "r²SCAN+rVV10": {"a_b_c_A": [5.375, 5.17, 5.159], "angles_deg": [90.2, 99.4, 90.0], "volume_per_cation_site_A3": 35.36, "by_element": {"In": {"coordination": 6.0, "bond_A": 2.169, "bader_charge_e": 2.0}, "Zr": {"coordination": 6.6, "bond_A": 2.138, "bader_charge_e": 2.68}, "O": {"coordination": 3.4, "bond_A": 2.141, "bader_charge_e": -1.34}}, "mean_stress_in_the_plane_GPa": 0.1}, "r²SCAN": {"a_b_c_A": [5.391, 5.182, 5.172], "angles_deg": [90.2, 99.5, 90.0]}, "PBEsol": {"a_b_c_A": [5.362, 5.161, 5.152], "angles_deg": [90.2, 99.7, 90.0]}, "LDA": {"a_b_c_A": [5.316, 5.125, 5.114], "angles_deg": [90.2, 99.8, 90.0]}, "gap_eV": {"r²SCAN+rVV10": 3.8, "r²SCAN": 3.86, "PBEsol": 3.34, "LDA": 3.32, "HSE06": 4.89}, "last_filled_and_first_empty_levels'_shifts_from_the_polar_phase_eV": {"HSE06": [0.07, 0.04]}, "lowest_sites_found": [{"what": "anion vacancy", "bonded_sites": ["In", "Zr", "Zr"], "nearest_dopant_A": 2.1}]}, "antipolar orthorhombic (Pbca)": {"search": "PET-MAD relaxed 18 starts, of which 18 kept this phase, and r²SCAN+rVV10 refined 1.", "r²SCAN+rVV10": {"a_b_c_A": [5.375, 5.17, 4.961], "angles_deg": [89.8, 90.4, 90.0], "volume_per_cation_site_A3": 34.46, "by_element": {"In": {"coordination": 6.3, "bond_A": 2.203, "bader_charge_e": 2.0}, "Zr": {"coordination": 6.7, "bond_A": 2.159, "bader_charge_e": 2.69}, "O": {"coordination": 3.4, "bond_A": 2.159, "bader_charge_e": -1.34}}, "mean_stress_in_the_plane_GPa": 6.6}, "r²SCAN": {"a_b_c_A": [5.391, 5.182, 4.975], "angles_deg": [89.8, 90.4, 90.0]}, "PBEsol": {"a_b_c_A": [5.362, 5.161, 4.951], "angles_deg": [89.8, 90.4, 90.0]}, "LDA": {"a_b_c_A": [5.316, 5.125, 4.913], "angles_deg": [89.8, 90.4, 90.0]}, "gap_eV": {"r²SCAN+rVV10": 3.81, "r²SCAN": 3.87, "PBEsol": 3.41, "LDA": 3.38, "HSE06": 4.93}, "last_filled_and_first_empty_levels'_shifts_from_the_polar_phase_eV": {"HSE06": [-0.08, -0.07]}, "lowest_sites_found": [{"what": "anion vacancy", "bonded_sites": ["In", "Zr", "Zr"], "nearest_dopant_A": 2.2}]}, "tetragonal (P4₂/nmc)": {"search": "PET-MAD relaxed 25 starts, of which 23 kept this phase, and r²SCAN+rVV10 refined 4.", "not_found": "In r²SCAN+rVV10 it relaxed to a structure nearer to the monoclinic phase. It ended 0.09 Å rms from the pure monoclinic phase, with 0 atoms over 0.7 Å from its sites, and 11% of the way to the tetragonal phase. That end lies at -67.1 meV per formula unit from the polar phase."}, "best-oriented polar": {"search": "PET-MAD relaxed 18 starts, of which 18 kept this phase, and r²SCAN+rVV10 refined 2.", "r²SCAN+rVV10": {"a_b_c_A": [5.375, 5.17, 5.01], "angles_deg": [90.2, 89.7, 90.0], "volume_per_cation_site_A3": 34.8, "by_element": {"In": {"coordination": 6.0, "bond_A": 2.196, "bader_charge_e": 1.99}, "Zr": {"coordination": 6.5, "bond_A": 2.151, "bader_charge_e": 2.69}, "O": {"coordination": 3.3, "bond_A": 2.153, "bader_charge_e": -1.34}}, "mean_stress_in_the_plane_GPa": 5.8}, "r²SCAN": {"a_b_c_A": [5.391, 5.182, 5.024], "angles_deg": [90.2, 89.7, 90.0]}, "PBEsol": {"a_b_c_A": [5.362, 5.161, 4.998], "angles_deg": [90.2, 89.7, 90.0]}, "LDA": {"a_b_c_A": [5.316, 5.125, 4.957], "angles_deg": [90.2, 89.7, 90.0]}, "gap_eV": {"r²SCAN+rVV10": 3.84, "r²SCAN": 3.9, "PBEsol": 3.42, "LDA": 3.4, "HSE06": 4.95}, "last_filled_and_first_empty_levels'_shifts_from_the_polar_phase_eV": {"HSE06": [-0.02, 0.02]}}, "non-polar orthorhombic (Pbcn)": {"not_found": "It wasn't found without stress, so it wasn't tried as a film."}}, "r²SCAN+rVV10_structure_of_the_polar_phase": {"cell_A": [[10.749, 0.0, 0.0], [0.0, 10.341, 0.0], [0.01, -0.045, 10.081]], "fractional_positions": {"In": "0.0109 0.0133 0.9852; 0.2325 0.5027 0.2549", "Zr": "0.0156 0.0070 0.4977; 0.9856 0.2392 0.2485; 0.9845 0.2423 0.7494; 0.0160 0.5057 0.9990; 0.0144 0.5012 0.5072; 0.9743 0.7201 0.2598; 0.9875 0.7440 0.7508; 0.2531 0.0156 0.2571; 0.2369 0.0082 0.7514; 0.2647 0.2434 0.0028; 0.2662 0.2460 0.5048; 0.2358 0.5083 0.7512; 0.2618 0.7420 0.9995; 0.2616 0.7413 0.4966; 0.5153 0.0068 0.9987; 0.5174 0.0084 0.5003; 0.4879 0.2470 0.2510; 0.4857 0.2446 0.7523; 0.5132 0.5119 0.9969; 0.5142 0.5092 0.4992; 0.4844 0.7423 0.2485; 0.4838 0.7440 0.7482; 0.7372 0.0075 0.2461; 0.7351 0.0087 0.7487; 0.7633 0.2445 0.9996; 0.7656 0.2425 0.4972; 0.7305 0.5043 0.2466; 0.7352 0.5081 0.7494; 0.7667 0.7442 0.9985; 0.7632 0.7457 0.5029", "O": "0.1404 0.1147 0.1261; 0.1152 0.1405 0.3741; 0.1405 0.1371 0.6230; 0.1158 0.1512 0.8717; 0.0674 0.4004 0.1713; 0.1803 0.4044 0.4404; 0.0676 0.4075 0.6831; 0.1846 0.4099 0.9309; 0.1237 0.6597 0.1280; 0.1055 0.6349 0.3829; 0.1407 0.6411 0.6279; 0.1118 0.6375 0.8751; 0.1715 0.8982 0.4035; 0.0700 0.9054 0.6695; 0.1791 0.9022 0.9213; 0.3956 0.1094 0.1286; 0.3678 0.1128 0.3805; 0.3921 0.1096 0.6286; 0.3612 0.1093 0.8789; 0.3174 0.3326 0.1812; 0.4332 0.3447 0.4285; 0.3181 0.3422 0.6810; 0.4306 0.3441 0.9287; 0.3903 0.6164 0.1198; 0.3614 0.6134 0.3733; 0.3884 0.6110 0.6230; 0.3618 0.6106 0.8723; 0.3124 0.8494 0.1699; 0.4261 0.8508 0.4190; 0.3184 0.8465 0.6687; 0.4298 0.8457 0.9211; 0.6406 0.1407 0.1244; 0.6146 0.1399 0.3741; 0.6408 0.1414 0.6246; 0.6092 0.1400 0.8748; 0.5663 0.4097 0.1739; 0.6806 0.4059 0.4243; 0.5672 0.4085 0.6771; 0.6807 0.4080 0.9253; 0.6385 0.6425 0.1239; 0.6094 0.6416 0.3737; 0.6392 0.6404 0.6240; 0.6108 0.6430 0.8731; 0.5726 0.9042 0.1730; 0.6815 0.9058 0.4230; 0.5701 0.9051 0.6725; 0.6827 0.9075 0.9252; 0.8887 0.1076 0.1225; 0.8634 0.1067 0.3727; 0.8901 0.1099 0.6218; 0.8557 0.1171 0.8684; 0.8157 0.3386 0.1790; 0.9324 0.3403 0.4248; 0.8191 0.3466 0.6715; 0.9301 0.3452 0.9255; 0.8809 0.5983 0.1270; 0.8581 0.6064 0.3763; 0.8895 0.6119 0.6261; 0.8608 0.6101 0.8755; 0.8349 0.8451 0.1740; 0.9294 0.8422 0.4236; 0.8193 0.8454 0.6748; 0.9304 0.8398 0.9242"}}, "run_times": ["one phase's search with PET-MAD, and its r²SCAN+rVV10 relaxations in our DFT code, 10 runs (95 atoms): 459 to 3,165 s each on 8 vCPUs (AMD EPYC, Intel Xeon).", "tighter r²SCAN+rVV10 relaxations of the phases in our DFT code, 5 runs (95 atoms): 48 to 117 s each on 8 vCPUs (AMD EPYC 9755, Intel Xeon).", "one phase's r²SCAN+rVV10 relaxations in our DFT code as a clamped film, with starts and steps from PET-MAD, 5 runs (95 atoms): 147 to 925 s each on 8 vCPUs (AMD EPYC, AMD EPYC 9755, Intel Xeon).", "r²SCAN+rVV10 single points in our DFT code, with a search for lower electronic states and Bader charges (95 atoms): 1,469 s on 8 vCPUs (AMD EPYC 9755).", "the phases, bands and saddle relaxed again in r²SCAN, in our DFT code, with steps from PET-MAD (95 atoms): 2,906 s on 8 vCPUs (AMD EPYC 9755).", "tighter r²SCAN relaxations of the phases in our DFT code (95 atoms): 280 s on 8 vCPUs (AMD EPYC 9755).", "r²SCAN single points in our DFT code, with a search for lower electronic states (95 atoms): 893 s on 8 vCPUs (AMD EPYC 9755).", "the phases, bands and saddle relaxed again in PBEsol, in our DFT code, with steps from PET-MAD (95 atoms): 2,623 s on 8 vCPUs (AMD EPYC 9755).", "tighter PBEsol relaxations of the phases in our DFT code (95 atoms): 150 s on 8 vCPUs (AMD EPYC 9755).", "PBEsol single points in our DFT code, with a search for lower electronic states (95 atoms): 158 s on 8 vCPUs (AMD EPYC 9755).", "the phases, bands and saddle relaxed again in LDA, in our DFT code, with steps from PET-MAD (95 atoms): 2,499 s on 8 vCPUs (AMD EPYC 9755).", "tighter LDA relaxations of the phases in our DFT code (95 atoms): 162 s on 8 vCPUs (AMD EPYC 9755).", "LDA single points in our DFT code, with a search for lower electronic states (95 atoms): 138 s on 8 vCPUs (AMD EPYC 9755).", "HSE06 single points in our DFT code, with a search for lower electronic states, 2 runs (95 atoms): 47 to 53 s each on one H100."]}